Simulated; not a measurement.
{"material": "GaN with Zn on 4.17% of the cation sites and Si on 4.17% of the cation sites, stress-free", "series": ["Wurtzites with 2 Zn on cation sites and 2 Si on cation sites, in a cell of 48 formula units, stress-free: the host changes", "GaN with 2 X on cation sites and 2 Si on cation sites, in a cell of 48 formula units, stress-free: the element X changes", "GaN with 2 Zn on cation sites and 2 X on cation sites, in a cell of 48 formula units, stress-free: the element X changes", "GaN with n Zn on cation sites and n Si on cation sites, in a cell of 48 formula units, stress-free: the number n changes"], "method": "Plane-wave PAW DFT in our DFT code, with static nuclei, in a neutral periodic cell of 48 formula units, Ga44Zn2Si2N48. Structures were searched with the learned potential PET-MAD, which also proposed the steps, and relaxed on r²SCAN+rVV10's forces at the k-point (¼, ¼, ¼). Values in r²SCAN, PBEsol and LDA are each relaxed again in that functional, on its own lattice, and HSE06's are single points on the r²SCAN+rVV10 structures. Energies, gaps and charges are taken on four k-points that include Γ, after a search for lower electronic states, which also tries spin in the main method, and in the others if the gap is narrow. A gap is between the last filled and the first empty level there, a defect's included. The smooth cutoff is centred at 570 eV, or 510 eV in HSE06. The cell's size and c/a are free, and it keeps its hexagonal shape. The cations are in one fixed quasi-random arrangement. Coordinations are Hoppe's effective ones, with their weighted bond lengths. The dopants' and vacancies' sites aren't searched again in the reversed state, so it can differ in energy. Uniform reversal is a climbing elastic band on which the columns of atoms along c are held in step. The atoms are otherwise free. A barrier is its top over the starting state. That top wasn't tested for a second unstable direction, so a lower way may lie beside it. The polarisation is half the charge that a reversal moves along c, by Berry phases. Those phases, and the images' and the reversed state's energies, are at (¼, ¼, ¼). The steepest slope is the field along c at which the band's own path would run downhill throughout. Nothing is relaxed in a field, so it only estimates the intrinsic coercive field. Real films switch by nuclei and moving walls, at lower fields. The free path holds no atoms, and its barrier depends on the cell's size. It was searched with PET-MAD, on which its way between the saddles rests. The other methods have only the saddle that is highest in the main one.", "known_errors": ["The checks against measurements give mean differences, for r²SCAN+rVV10 unless another method is named. Our marks were set beforehand. A value's is in brackets, and changes between compositions or stresses have to be within 50% of their size, with 80% going the right way.", "The polarisation, against the remanent one of AlScN, AlBN, AlYN, AlGdN, GaScN and ZnMgO films: 7% off on 15 values (mark 10%); the changes are 37% off; 6 of 6 go the right way. This met our marks.", "The steepest slope of a uniform reversal's energy against its polarisation, in stress-free cells, against alloy films' coercive fields: 4.0 times as large on 9 values (mark 50%). This missed our marks. In clamped AlScN it's 6 times. Films switch by nuclei and moving walls.", "That slope's relative changes, against those of coercive fields: the changes are 39% off; 12 of 14 go the right way. This met our marks.", "Barriers have no measured values. Other dopants weren't checked, nor the effects of vacancies.", "VASP's r²SCAN+rVV10 differs by 1% on 6 barriers (of 228 meV per formula unit on average).", "In undoped crystals, on 24 barriers (of 409 meV per formula unit on average), the differences from the RPA are 3% for r²SCAN+rVV10, 4% for r²SCAN, 8% for PBEsol, 4% for LDA and 2% for HSE06.", "The free path is searched twice, the second time harder, and the lower sound one is kept. ", "Our DFT code warns that the Berry phases' mesh is coarse, but 2×2×4 k-points changed 7 polarisations by 0.2% at most.", "Another quasi-random arrangement of the dopants changed 12 uniform barriers by 4% on average, and 19 meV per formula unit at most."], "starting_state": {"r²SCAN+rVV10": {"a_A": 3.169, "c_A": 5.164, "c_over_a": 1.63, "mean_u": 0.3765, "least_and_most_buckling_of_a_column_A": [0.58, 0.74], "volume_per_cation_site_A3": 22.45, "by_element": {"Ga": {"coordination": 4.0, "bond_A": 1.942, "bader_charge_e": 1.67}, "Zn": {"coordination": 4.0, "bond_A": 2.015, "bader_charge_e": 1.12}, "Si": {"coordination": 4.0, "bond_A": 1.776, "bader_charge_e": 3.15}, "N": {"coordination": 3.9, "bond_A": 1.933, "bader_charge_e": -1.71}}}, "gap_eV": {"r²SCAN+rVV10": 2.22, "HSE06": 3.15}}, "uniform_reversal": {"by the layered hexagonal structure": {"motion": "Each buckled layer flattens, and buckles the other way.", "barrier_meV_per_formula_unit": {"r²SCAN+rVV10": 486.5, "r²SCAN": 492.1, "PBEsol": 460.6, "LDA": 478.7, "HSE06": 486.6}, "polarisation_uC_per_cm2": {"r²SCAN+rVV10": 135.0, "r²SCAN": 134.3, "PBEsol": 134.6, "LDA": 137.4}, "steepest_slope_as_a_field_there_and_back_MV_per_cm": {"r²SCAN+rVV10": [41.6, 42.1], "r²SCAN": [40.2, 40.7], "PBEsol": [39.8, 40.3], "LDA": [41.8, 42.2]}, "reversed_state's_energy_meV_per_formula_unit": {"r²SCAN+rVV10": 0.1, "r²SCAN": 0.2, "PBEsol": 0.1, "LDA": 0.1}, "r²SCAN+rVV10": {"anions'_mean_travel_against_the_cations_A": 1.275, "effective_charge_of_an_anion_over_that_travel_e": -2.97, "images": {"charge_switched_uC_per_cm2": [0.0, 6.7, 18.0, 36.4, 62.8, 96.6, 134.8, 172.8, 206.8, 233.5, 252.1, 263.3, 270.0], "energy_meV_per_formula_unit": [0.0, 24.8, 90.3, 190.5, 318.9, 438.3, 487.1, 439.1, 321.1, 192.6, 91.7, 25.5, 0.1], "largest_force_left_eV_per_A": 0.06}}, "top": {"r²SCAN+rVV10": {"a_A": 3.293, "c_A": 4.69, "c_over_a": 1.424, "mean_u": 0.4999, "least_and_most_buckling_of_a_column_A": [0.0, 0.0], "volume_per_cation_site_A3": 22.03, "by_element": {"Ga": {"coordination": 3.5, "bond_A": 1.936, "bader_charge_e": 1.71}, "Zn": {"coordination": 3.3, "bond_A": 1.978, "bader_charge_e": 1.14}, "Si": {"coordination": 4.0, "bond_A": 1.822, "bader_charge_e": 3.12}, "N": {"coordination": 3.5, "bond_A": 1.929, "bader_charge_e": -1.74}}}, "gap_eV": {"r²SCAN+rVV10": 1.91, "HSE06": 2.74}}}}, "lowest_free_path_found": {"search": "PET-MAD relaxed 10 paths, towards 1 reversed state. The one that was kept, by its r²SCAN+rVV10 top, began as the route by the layered hexagonal structure, taken by single columns. It has 22 high summits in PET-MAD, of which r²SCAN+rVV10 refined 1.", "barrier_meV_per_formula_unit": {"r²SCAN+rVV10": 120.9, "r²SCAN": 114.7, "PBEsol": 113.4, "LDA": 121.2, "HSE06": 111.2}, "r²SCAN+rVV10": {"barrier_eV_per_cell": 5.8, "barrier_over_the_lowest_uniform_one": 0.25, "columns_at_the_top": {"under a fifth of the way": 8, "on their way": 1, "over four fifths of the way": 15}}, "top": {"r²SCAN+rVV10": {"a_A": 3.184, "c_A": 5.243, "c_over_a": 1.647, "mean_u": 0.5382, "least_and_most_buckling_of_a_column_A": [-0.77, 0.68], "volume_per_cation_site_A3": 23.01, "by_element": {"Ga": {"coordination": 3.9, "bond_A": 1.939, "bader_charge_e": 1.67}, "Zn": {"coordination": 4.0, "bond_A": 2.011, "bader_charge_e": 1.13}, "Si": {"coordination": 4.0, "bond_A": 1.776, "bader_charge_e": 3.15}, "N": {"coordination": 3.9, "bond_A": 1.93, "bader_charge_e": -1.71}}}, "gap_eV": {"r²SCAN+rVV10": 2.06, "HSE06": 2.96}}}, "changes": {"from": "GaN, stress-free", "the barrier to uniform reversal by the layered hexagonal structure, in meV per formula unit": {"r²SCAN+rVV10": -3.7, "r²SCAN": -3.3, "PBEsol": -7.5, "LDA": -8.3, "HSE06": -3.1, "methods_agree_on_the_sign": "yes"}, "the barrier on the lowest free path found, in meV per formula unit": {"r²SCAN+rVV10": -5.3, "r²SCAN": -5.3, "PBEsol": -5.1, "LDA": -5.4, "HSE06": -5.2, "methods_agree_on_the_sign": "yes"}, "the polarisation that reverses by the layered hexagonal structure, in μC/cm²": {"r²SCAN+rVV10": 0.8, "r²SCAN": 0.8, "PBEsol": 0.9, "LDA": 0.8, "methods_agree_on_the_sign": "yes"}}, "r²SCAN+rVV10_structure_at_the_top_by_the_layered_hexagonal_structure": {"cell_A": [[9.88, 0.0, 0.0], [0.0, 11.409, 0.0], [0.0, 0.0, 9.381]], "fractional_positions": {"Ga": "0.0016 0.9994 0.9712; 0.1691 0.2488 0.9704; 0.9992 0.1673 0.2189; 0.1677 0.4165 0.2190; 0.0004 0.0001 0.4671; 0.1682 0.2525 0.4675; 0.0002 0.1672 0.7193; 0.1671 0.4164 0.7176; 0.0000 0.4998 0.9703; 0.1662 0.7513 0.9705; 0.9983 0.6659 0.2192; 0.1686 0.9176 0.2266; 0.0005 0.4996 0.4674; 0.1666 0.7475 0.4671; 0.0007 0.6660 0.7186; 0.1675 0.9173 0.7115; 0.3336 0.9997 0.9702; 0.4984 0.2503 0.9624; 0.3363 0.1660 0.2270; 0.5003 0.4192 0.2205; 0.4987 0.2549 0.4775; 0.3332 0.1641 0.7118; 0.3351 0.4992 0.9631; 0.5013 0.7503 0.9684; 0.3351 0.6647 0.2186; 0.5003 0.9149 0.2263; 0.5008 0.7464 0.4693; 0.3321 0.6662 0.7182; 0.4988 0.9173 0.7115; 0.6650 0.9993 0.9707; 0.8326 0.2492 0.9705; 0.6643 0.1678 0.2198; 0.8302 0.4191 0.2190; 0.6659 0.0001 0.4678; 0.8326 0.2494 0.4681; 0.6663 0.1656 0.7191; 0.8347 0.4163 0.7196; 0.6660 0.5006 0.9609; 0.8330 0.7507 0.9697; 0.8313 0.9159 0.2197; 0.6639 0.5004 0.4786; 0.8331 0.7507 0.4689; 0.6682 0.6684 0.7189; 0.8339 0.9184 0.7187", "Zn": "0.3337 0.0003 0.4685; 0.4986 0.4171 0.7220", "Si": "0.3333 0.5007 0.4718; 0.6669 0.6649 0.2197", "N": "0.9990 0.9991 0.2205; 0.1670 0.2503 0.2200; 0.0007 0.1684 0.4671; 0.1755 0.4232 0.4680; 0.0000 0.0007 0.7178; 0.1665 0.2505 0.7178; 0.0006 0.1670 0.9711; 0.1697 0.4183 0.9681; 0.0000 0.4988 0.2194; 0.1678 0.7489 0.2199; 0.9982 0.6658 0.4659; 0.1632 0.9126 0.4685; 0.0008 0.4998 0.7183; 0.1666 0.7496 0.7177; 0.9993 0.6666 0.9719; 0.1653 0.9153 0.9697; 0.3351 0.9988 0.2052; 0.5012 0.2526 0.2219; 0.3336 0.1715 0.4685; 0.4907 0.4252 0.4586; 0.3333 0.9984 0.7336; 0.5000 0.2469 0.7180; 0.3338 0.1678 0.9705; 0.4989 0.4188 0.9831; 0.3314 0.5006 0.2473; 0.5103 0.7423 0.2201; 0.3341 0.6575 0.4668; 0.5033 0.9111 0.4670; 0.3292 0.5024 0.6875; 0.5017 0.7478 0.7176; 0.3340 0.6642 0.9693; 0.5014 0.9139 0.9711; 0.6661 0.0005 0.2207; 0.8315 0.2519 0.2182; 0.6653 0.1680 0.4703; 0.8316 0.4168 0.4683; 0.6669 0.9985 0.7178; 0.8333 0.2502 0.7204; 0.6657 0.1664 0.9685; 0.8325 0.4170 0.9702; 0.6671 0.5112 0.2200; 0.8222 0.7442 0.2188; 0.6682 0.6655 0.4445; 0.8332 0.9164 0.4664; 0.6712 0.5050 0.7197; 0.8329 0.7503 0.7197; 0.6670 0.6663 0.9941; 0.8333 0.9166 0.9720"}}, "run_times": ["one route's r²SCAN+rVV10 relaxations and elastic bands in our DFT code, with starts and steps from PET-MAD (96 atoms): 2,251 s on 8 vCPUs (Intel Xeon).", "a search for paths with PET-MAD, and its r²SCAN+rVV10 saddles in our DFT code, 2 runs (96 atoms): 3,380 to 7,274 s each on 8 vCPUs (AMD EPYC).", "r²SCAN+rVV10 single points in our DFT code, with a search for lower electronic states and Bader charges (96 atoms): 511 s on 8 vCPUs (AMD EPYC).", "the phases, bands and saddle relaxed again in r²SCAN, in our DFT code, with steps from PET-MAD (96 atoms): 2,167 s on 8 vCPUs (Intel Xeon).", "r²SCAN single points in our DFT code, with a search for lower electronic states (96 atoms): 214 s on 8 vCPUs (Intel Xeon).", "the phases, bands and saddle relaxed again in PBEsol, in our DFT code, with steps from PET-MAD (96 atoms): 409 s on 8 vCPUs (AMD EPYC).", "PBEsol single points in our DFT code, with a search for lower electronic states (96 atoms): 328 s on 8 vCPUs (Intel Xeon).", "the phases, bands and saddle relaxed again in LDA, in our DFT code, with steps from PET-MAD (96 atoms): 392 s on 8 vCPUs (Intel Xeon).", "LDA single points in our DFT code, with a search for lower electronic states (96 atoms): 225 s on 8 vCPUs (AMD EPYC 9755).", "HSE06 single points in our DFT code, with a search for lower electronic states (96 atoms): 2,135 s on 16 vCPUs (Intel Xeon).", "r²SCAN+rVV10 single points in our DFT code, with a search for lower electronic states and Berry phases (96 atoms): 398 s on 8 vCPUs (Intel Xeon).", "r²SCAN single points in our DFT code, with a search for lower electronic states and Berry phases (96 atoms): 259 s on 8 vCPUs (AMD EPYC).", "PBEsol single points in our DFT code, with a search for lower electronic states and Berry phases (96 atoms): 216 s on 8 vCPUs (AMD EPYC 9755).", "LDA single points in our DFT code, with a search for lower electronic states and Berry phases (96 atoms): 107 s on 8 vCPUs (AMD EPYC)."]}